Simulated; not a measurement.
{"film": "amorphous InGaZnO₄ (cooled at 270 K/ps)", "defect": "none", "method": "Plane-wave PAW DFT in VASP 6.6.1, with the potentials In_d, Ga_d_GW, Zn, O and H, at 450 eV, in a periodic amorphous cell of about 72 metal atoms, made self-consistent at the one k-point (¼, ¼, ¼). Each run begins with a rough one in PBEsol, which in a charged cell gives a BRMIX warning, as it starts from neutral atoms. Every run is a single point at a structure that r²SCAN relaxed in our DFT code, in a cell that a learned potential had quenched. r²SCAN and LAK are meta-GGAs, and HSE06 is a screened hybrid. A shift is a core electron's binding energy, as XPS sees it, less its element's mean in the perfect cell. An initial-state shift has no hole, and is that of the depth of r²SCAN's 1s level, for the metals too. A shift with the hole comes from the cost in total energy of taking an electron from one atom's O 1s, In 3d, Ga 2p or Zn 2p shell and out of the cell, while the valence electrons relax, without spin, and the atoms and the other core electrons are held. That cost less the 1s level's depth is set against its mean over eight O, or two atoms of that metal, drawn at random from the perfect cell, and the difference is added to the initial-state shift. So a cell's drawn atoms of one element have the same mean shift in every method, and the methods' agreement on the metals is partly by construction. The crystals were relaxed in r²SCAN in VASP, and then run likewise. In, Ga and Zn count as bonded to O within 2.65, 2.35 and 2.5 Å, and to H within 2.45, 2.2 and 2.25, and H to O within 1.3.", "film's_making": "The film is modelled by 8 cubic, periodic and stoichiometric cells of 168 atoms, with no surface and no hydrogen of their own. A learned potential cooled each from a melt, at 270 K/ps from 1,900 to 700 K, at no pressure. r²SCAN relaxed the cells to zero pressure, though a cube keeps a shear stress of about 1 GPa, and aged them: it put a vacancy (neutral, and +2) or a proton at each O, or a hydride beside each metal atom, relaxed, undid that and relaxed again, and kept any form that was over 0.04 eV lower with no O–O or metal–metal bond. A wider search can still find lower ones. A sputtered or ALD film isn't made so, and its structure may differ.", "known_errors": "An initial-state shift can have the wrong sign beside a defect: in our first 450 or so defects, r²SCAN's hole added 0.4 to 1.0 eV at a hydroxyl, and took 0.3 to 1.0 eV from a metal with trapped electrons, 0.2 ± 0.1 from a hydride's metal and 0.1 ± 0.2 from an O beside a vacancy. Beside a charged defect that was alone, with no free carriers, the shifts would be roughly 0.2 eV higher for each positive charge and lower for each negative one, which can be 100% of them, and that isn't added. The few drawn atoms leave the zero of the shifts with a hole unsure by about 0.04 eV, or 8% of a shift of 0.5 eV. In five defects' cells, a cutoff of 600 eV or four k-points moved r²SCAN's shifts by at most 0.01 eV, or 2% of their mean size. Between gases, such shifts were within about 5% of those of PySCF with all electrons, though each metal had only two or three gases. No larger cell was tried, and no second code has repeated a film.", "lab_check": "Against hydroxyls' measured O 1s shifts in eight crystalline hydroxides and oxyhydroxides, r²SCAN's were 14% (0.16 eV) off on average, mostly too small, which passes our bar of 25%. LAK's and HSE06's were 12% off. In amorphous InGaZnO₄, ZnGa₂O₄ and ZnAl₂O₄, seven separations of O 1s from a metal's line, less the same in that metal's own oxide, were 92% (0.23 eV) off in r²SCAN, which misses that bar, though the sources themselves scatter by 0.1 to 0.3 eV. The shifts of metal–metal bonds in GaSe and InSe had the right sign and were 33% too small, but are too few for a test. No shift at a vacancy or a hydride was checked.", "series": "XPS shifts: perfect cells of amorphous InGaZnO₄ (cooled at 270 K/ps)", "cell": {"name": "cell 3", "atoms": "In24 Ga24 Zn24 O96", "side_Å": 13.01, "film's_density_g/cm³": 5.75}, "atoms": [{"line": "In 3d of atom 2", "neighbours": "O at 2.04, 2.10, 2.15, 2.19 and 2.27 Å; nearest metal Ga at 3.21 Å", "initial-state_shift_in_r²SCAN_eV": 0.49, "shift_with_the_hole_eV": {"r²SCAN": 0.46, "LAK": 0.48, "HSE06": 0.5}}, {"line": "In 3d of atom 10", "neighbours": "O at 2.02, 2.12, 2.18, 2.27, 2.28 and 2.30 Å; nearest metal In at 3.00 Å", "initial-state_shift_in_r²SCAN_eV": -0.28, "shift_with_the_hole_eV": {"r²SCAN": -0.25, "LAK": -0.27, "HSE06": -0.29}}, {"line": "Ga 2p of atom 31", "neighbours": "O at 1.82, 1.84, 1.85 and 1.87 Å; nearest metal In at 2.99 Å", "initial-state_shift_in_r²SCAN_eV": -0.14, "shift_with_the_hole_eV": {"r²SCAN": -0.1, "LAK": -0.12, "HSE06": -0.11}}, {"line": "Ga 2p of atom 40", "neighbours": "O at 1.84, 1.90, 1.91, 1.97 and 2.15 Å; nearest metal Zn at 2.93 Å", "initial-state_shift_in_r²SCAN_eV": -0.15, "shift_with_the_hole_eV": {"r²SCAN": -0.19, "LAK": -0.17, "HSE06": -0.18}}, {"line": "Zn 2p of atom 49", "neighbours": "O at 1.92, 1.97, 1.99 and 2.03 Å; nearest metal Zn at 2.96 Å", "initial-state_shift_in_r²SCAN_eV": 0.0, "shift_with_the_hole_eV": {"r²SCAN": -0.03, "LAK": -0.04, "HSE06": -0.02}}, {"line": "Zn 2p of atom 54", "neighbours": "O at 1.92, 1.95, 2.07 and 2.13 Å; nearest metal Zn at 2.71 Å", "initial-state_shift_in_r²SCAN_eV": 0.22, "shift_with_the_hole_eV": {"r²SCAN": 0.25, "LAK": 0.27, "HSE06": 0.25}}, {"line": "O 1s of atom 80", "neighbours_(and_how_many_O_each_metal_has)": "Zn at 1.91 Å (4 O), Zn at 1.92 Å (5 O), In at 2.03 Å (5 O)", "initial-state_shift_in_r²SCAN_eV": -0.79, "shift_with_the_hole_eV": {"r²SCAN": -0.78, "LAK": -0.82, "HSE06": -0.84}}, {"line": "O 1s of atom 94", "neighbours_(and_how_many_O_each_metal_has)": "In at 2.11 Å (5 O), In at 2.25 Å (6 O), In at 2.27 Å (6 O), In at 2.39 Å (6 O)", "initial-state_shift_in_r²SCAN_eV": 0.0, "shift_with_the_hole_eV": {"r²SCAN": -0.32, "LAK": -0.3, "HSE06": -0.29}}, {"line": "O 1s of atom 107", "neighbours_(and_how_many_O_each_metal_has)": "Ga at 1.84 Å (4 O), Ga at 1.95 Å (5 O), In at 2.13 Å (5 O)", "initial-state_shift_in_r²SCAN_eV": 0.13, "shift_with_the_hole_eV": {"r²SCAN": 0.27, "LAK": 0.29, "HSE06": 0.29}}, {"line": "O 1s of atom 110", "neighbours_(and_how_many_O_each_metal_has)": "Ga at 1.83 Å (4 O), In at 2.10 Å (5 O), In at 2.30 Å (5 O)", "initial-state_shift_in_r²SCAN_eV": -0.15, "shift_with_the_hole_eV": {"r²SCAN": -0.18, "LAK": -0.16, "HSE06": -0.16}}, {"line": "O 1s of atom 111", "neighbours_(and_how_many_O_each_metal_has)": "Zn at 1.90 Å (4 O), Zn at 1.97 Å (4 O), Zn at 2.01 Å (4 O), In at 2.27 Å (6 O)", "initial-state_shift_in_r²SCAN_eV": 0.32, "shift_with_the_hole_eV": {"r²SCAN": 0.22, "LAK": 0.2, "HSE06": 0.2}}, {"line": "O 1s of atom 147", "neighbours_(and_how_many_O_each_metal_has)": "Zn at 1.87 Å (4 O), Zn at 1.94 Å (4 O), In at 2.03 Å (5 O)", "initial-state_shift_in_r²SCAN_eV": -1.14, "shift_with_the_hole_eV": {"r²SCAN": -1.09, "LAK": -1.12, "HSE06": -1.15}}, {"line": "O 1s of atom 161", "neighbours_(and_how_many_O_each_metal_has)": "Ga at 1.84 Å (4 O), Ga at 1.91 Å (4 O), Ga at 1.96 Å (4 O)", "initial-state_shift_in_r²SCAN_eV": 0.91, "shift_with_the_hole_eV": {"r²SCAN": 1.15, "LAK": 1.18, "HSE06": 1.21}}, {"line": "O 1s of atom 165", "neighbours_(and_how_many_O_each_metal_has)": "Ga at 1.88 Å (4 O), Ga at 1.97 Å (5 O), In at 2.24 Å (5 O), In at 2.55 Å (6 O)", "initial-state_shift_in_r²SCAN_eV": 0.22, "shift_with_the_hole_eV": {"r²SCAN": 0.2, "LAK": 0.2, "HSE06": 0.21}}], "initial-state_shifts_of_all_its_atoms_in_r²SCAN_eV": {"In": {"atoms": 24, "standard_deviation": 0.33, "least": -0.93, "most": 0.49, "mean_by_neighbours,_where_three_or_more_have_them": {"the 12 with 5 O": 0.11, "the 12 with 6 O": -0.1}}, "Ga": {"atoms": 24, "standard_deviation": 0.26, "least": -0.48, "most": 0.66, "mean_by_neighbours,_where_three_or_more_have_them": {"the 18 with 4 O": 0.04, "the 6 with 5 O": -0.11}}, "Zn": {"atoms": 24, "standard_deviation": 0.37, "least": -0.76, "most": 0.82, "mean_by_neighbours,_where_three_or_more_have_them": {"the 18 with 4 O": 0.04, "the 5 with 5 O": -0.2}}, "O": {"atoms": 96, "standard_deviation": 0.42, "least": -1.25, "most": 1.0, "mean_by_neighbours,_where_three_or_more_have_them": {"the 8 with Ga2Zn": 0.07, "the 3 with GaZn2": -0.38, "the 5 with GaZn3": 0.06, "the 9 with In2Ga": -0.07, "the 3 with In2Ga2": 0.33, "the 11 with In2GaZn": 0.0, "the 5 with In2Zn2": -0.11, "the 4 with In3Ga": 0.35, "the 6 with In3Zn": 0.09, "the 9 with InGa2": 0.19, "the 11 with InGaZn": -0.12, "the 5 with InGaZn2": 0.26, "the 3 with InZn2": -1.06}}}, "mean_binding_energy_of_O_1s_less_a_metal_line's,_less_the_same_in_its_crystalline_oxide_eV": {"In 3d, against In₂O₃": {"r²SCAN": 0.07, "LAK": 0.08, "HSE06": 0.02}, "Ga 2p, against β-Ga₂O₃": {"r²SCAN": -0.32, "LAK": -0.29, "HSE06": -0.32}, "Zn 2p, against ZnO": {"r²SCAN": -0.31, "LAK": -0.29, "HSE06": -0.27}}, "mean_seconds_for_one_hole_on_16_vCPUs,_with_the_last_two_starting_from_r²SCAN's_orbitals": {"the start in PBEsol": 242, "r²SCAN": 408, "LAK": 525, "HSE06": 2716}, "run_times": ["r²SCAN ground state, with core levels and field gradients, in VASP (168 atoms): 626 s on 16 vCPUs (AMD EPYC).", "single points with a core hole in r²SCAN, then LAK, then HSE06, in VASP, 14 runs (168 atoms): 2,526 to 4,931 s each on 16 vCPUs (AMD EPYC, Intel Xeon).", "LAK ground state, with core levels and field gradients, in VASP (168 atoms): 549 s on 16 vCPUs (Intel Xeon).", "HSE06 ground state, with core levels and field gradients, in VASP (168 atoms): 3,646 s on 16 vCPUs (AMD EPYC)."]}